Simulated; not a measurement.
{"formula": "In2O3", "space_group": "Ia-3", "property": "large polarons", "method": {"name": "r²SCAN, by Fröhlich's model and Feynman's solution of it, from the band masses, the Born charges and the vibrations at Γ", "program": "dft", "known_error": "In our tests on six simple semiconductors and halides, the electrons' coupling lay within 20% of the value that follows from measurements in five (listed by Devreese, arXiv:cond-mat/0004497) and was half of it in CuCl (whose measured phonon we took from memory), and holes, edges of d or f bands and compounds of Pb, Bi or Po weren't tested."}, "notes": ["Spin–orbit coupling is left out. Where the edge is made of the p, d or f levels of In, it can change a mass severalfold, and the other values change with the mass.", "Masses are in electron masses, at the polar phonons' energy from each band edge, and α is the Fröhlich coupling. The model leaves out short-range forces, which can trap a carrier whatever its α.", "Here k is in the reciprocal vectors of the cell that is given.", "The remaining notes are on the crystal's structure and ground state.", "The gap of an oxide of Zn, Cd, In or tetravalent Sn in r²SCAN is often half the real one."], "values": {"electron_frohlich_coupling": 0.872, "electron_polaron_binding_meV": 61, "electron_polaron_mass_m_e": 0.24, "hole_frohlich_coupling": 5.29, "hole_polaron_binding_meV": null, "hole_polaron_mass_m_e": null, "mean_longitudinal_polar_phonon_meV": 69}, "structure": {"cell": {"a": 10.158}, "sites": [["In", "8a", 0, 0, 0], ["In", "24d", 0.2839, 0, 0.25], ["O", "48e", 0.0954, 0.1401, 0.6321]], "relaxed_in": "r²SCAN", "starting_structure": "a measured one from the Crystallography Open Database"}, "ground_state": {"method": "r²SCAN", "program": "dft", "energy_above_hull_meV_per_atom": 0, "magnetic_order": "none"}, "notes_on_the_results": {"notes": ["ε∞ is 4.32 and ε₀ is 10.5, and 1/ε∞ − 1/ε₀, as a mean over directions, is 0.136. The longitudinal polar modes that screen most lie between 63 and 76 meV.", "Electrons, at Γ: the conductivity mass is 0.21, and α uses ⟨√m⟩² = 0.21. Summed over the polar modes, α is 0.87, and with a mean phonon of 69 meV the length √(ħ/2mω) is 16.4 Å. The polaron is bound by 60.6 meV, and its mass is 0.24.", "Holes, at a point near k = (0.13, 0, 0): the conductivity mass is 7.0, and α uses ⟨√m⟩² = 7.6, over 3 bands. Summed over the polar modes, α is 5.29, and with a mean phonon of 69 meV the length √(ħ/2mω) is 2.7 Å. The polaron is bound by 394 meV, and its mass is 34. The bands' mixing, which is left out, would make the polaron heavier. By direction and band, the masses run from about 3.3 to 13 or more, so one mass stands for them only roughly. The polaron's binding and mass count as no value, and α is rough, since the length is too short for a model that treats the crystal as a continuum."]}, "run_times": {"this_property": ["r²SCAN DFPT Γ-point phonons, permittivity and Born charges with their ground state (40 atoms, 3×3×3 k-mesh, 6×6×6 k-mesh for the field's response in a reduced basis): 3.2 min on one H100 GPU.", "r²SCAN single point with band energies (40 atoms, 3×3×3 k-mesh, bands at 56 k-points): 4 s on one H100 GPU.", "r²SCAN single point with band energies, 2 runs (40 atoms, 3×3×3 k-mesh): 5 s (bands at 1 k-point) and 43 s (bands at 99 k-points) on 16 vCPUs (Intel Xeon).", "Together these used 13 vCPU-minutes and 3.3 min of an H100."]}}